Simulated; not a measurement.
{"formula": "SrPdGa2Ge", "space_group": "Cmcm", "property": "relaxed structure and formation energy", "method": {"name": "r²SCAN", "program": "dft", "known_error": "On alloys and other crystals with few anions or none in our tests, it missed measured formation enthalpies by 0.05 eV per atom and volumes by 1.5% on average. Its competing phases and elements may have used any of our builds. Put on one zero, their energies agreed within 0.13 meV per atom in nine of ten, but about one magnetic run in fifty ended in another state."}, "notes": ["A learned potential took the relaxation's first steps, and DFT finished it. No distortion of lower symmetry was looked for, except any that an order of spins or orbitals brings, so the crystal may be unstable against one.", "The hull is built from a list of measured and predicted phases of these elements, in the same method. Most of those were relaxed by a learned potential and then loosely by DFT, which in a few left the potential's cell as it was.", "In our tests the cohesive energies of 22 transition metals missed by 0.4 eV per atom on average, and a compound carries its elements' errors in proportion.", "The states at the Fermi level are averaged over about 0.1 eV.", "Our list of phases has no other structure of this formula, so none was compared."], "structure": {"cell": {"a": 6.488, "b": 10.507, "c": 5.919}, "sites": [["Sr", "4c", 0, 0.2365, 0.25], ["Pd", "4c", 0, 0.8967, 0.25], ["Ga", "8e", 0.2721, 0, 0], ["Ge", "4c", 0, 0.6536, 0.25]], "relaxed_in": "r²SCAN", "before_relaxation": {"source": "a calculated one, made by putting other elements into a structure from the Materials Project or the Crystallography Open Database and relaxing it with the learned potential PET-OMat", "space_group": "Cmcm", "cell": {"a": 6.493, "b": 10.653, "c": 6.045}, "sites": [["Sr", "4c", 0, 0.241, 0.25], ["Pd", "4c", 0, 0.8905, 0.25], ["Ga", "8e", 0.2662, 0, 0], ["Ge", "4c", 0, 0.6531, 0.25]]}}, "values": {"formation_energy_eV_per_atom": -0.667, "energy_above_hull_meV_per_atom": 0, "cohesive_energy_eV_per_atom": 3.76, "band_gap_eV": 0.0, "states_at_fermi_level_per_eV_per_atom": 0.29, "unenhanced_sommerfeld_coefficient_mJ_per_K2_per_mol_of_atoms": 0.68, "density_g_per_cm3": 6.69, "volume_Å3_per_atom": 20.17, "magnetic_order": "none", "dimensions_of_bonding": 3, "is_polar": false, "nearest_neighbours_Å": {"Pd–Ga": 2.55, "Pd–Ge": 2.55, "Sr–Ge": 3.18}, "neighbours": {"Sr": "4 Ge (2 at 3.18 and 2 at 3.36 Å), 5 Pd (2 at 3.27, 1 at 3.57 and 2 at 3.65 Å) and 8 Ga (4 at 3.39 and 4 at 3.47 Å)", "Pd": "4 Ga at 2.55 Å, 1 Ge at 2.55 Å, 5 Sr (2 at 3.27, 1 at 3.57 and 2 at 3.65 Å) and 2 Pd at 3.67 Å", "Ga": "2 Pd at 2.55 Å, 2 Ge at 2.64 Å, 3 Ga at 2.96 Å and 4 Sr (2 at 3.39 and 2 at 3.47 Å)", "Ge": "1 Pd at 2.55 Å, 4 Ga at 2.64 Å and 4 Sr (2 at 3.18 and 2 at 3.36 Å)"}, "lowest_mixture_of_other_formulas": [{"formula": "SrGaGe", "space_group": "P6_3/mmc", "share_of_atoms": 0.6, "formation_energy_eV_per_atom": -0.636, "structure_is_from": "the Materials Project"}, {"formula": "PdGa", "space_group": "P2_13", "share_of_atoms": 0.4, "formation_energy_eV_per_atom": -0.656, "structure_is_from": "the Materials Project"}], "energy_above_that_mixture_meV_per_atom": -23}, "notes_on_the_results": {"notes": ["The formation energy is relative to fcc Sr (ferromagnetic in r²SCAN, unlike the real metal; the moments lower that metal by about 8 meV per Sr atom), fcc Pd (ferromagnetic in r²SCAN, unlike the real metal; the moments lower that metal by about 10 meV per Pd atom), α-Ga and diamond Ge.", "No lower state came from starting with parallel or opposed spins.", "Its electrons could fill whole bands, but these overlap the next by at least 1.58 eV."]}, "run_times": {"relaxation_and_ground_state": ["The learned potential PET-MAD, first guess at the structure, which DFT may not use (10 atoms): 19 s on 4 vCPUs (AMD EPYC).", "r²SCAN single point, 8 runs (10 atoms): from 11 s (192 k-points, light settings) to 26 s (180 k-points, spin-polarised, light settings) on 4 vCPUs (AMD EPYC), summing to 2.1 min.", "r²SCAN single point, 4 runs (20 atoms, spin-polarised, light settings): from 9 s (90 k-points) to 18 s (96 k-points) on 16 vCPUs (AMD EPYC), summing to 51 s.", "r²SCAN relaxation (10 atoms, 192 k-points, 5 steps): 10 s on 16 vCPUs (AMD EPYC).", "r²SCAN single point with band energies (10 atoms, 240 k-points, bands at 211 k-points): 16 s on 16 vCPUs (AMD EPYC).", "Together these used 30 vCPU-minutes."]}}